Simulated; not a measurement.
{"step": "cyclo[CCHCHCH(O)CHCH]* → cyclo[CCCHCH(O)CHCH]* + H*", "face": "Ir(100)", "about": "Part of a network of reactions for the thermal atomic layer deposition of Ir on itself. The slab was cut from the crystal at rev-vdW-DF2's lattice (a = 3.859 Å), and is 7.7 Å thick, with its lowest 60% of atoms held. In rev-vdW-DF2 its surface energy is 22% above that of the lowest face that was tried, (111). In rev-vdW-DF2's tests of this slab with Cl, CO and an adatom, a finer k-mesh than the energies' moved an energy of adsorption by up to 0.009 eV (0.5%), a wider cell (where the site was the same) by 0.02 eV (0.9%), and more held layers by 0.06 eV (3.3%), where the percentages are of those energies' mean size. This face is as it was cut. A real clean Ir(100) takes on a denser, nearly hexagonal top layer, which many adsorbates undo, and which wasn't calculated.", "method": "Plane-wave PAW DFT in our DFT code. rev-vdW-DF2 made the structures and vibrations, from starts that learned potentials proposed, and r²SCAN+rVV10, optB88-vdW and RPBE are single points on those structures. optB88-vdW is close kin to rev-vdW-DF2, so their agreement shows little, and RPBE has no dispersion, so it binds large fragments too weakly. A star marks what is adsorbed. Each fragment is alone in its cell on a clean face, where a film that grows is crowded and rough. Energies are electronic, with no zero-point energy unless they say so. The slab is Ir80, with its lowest 48 atoms held, in a cell of 1.19 nm² by 25 Å, with a dipole correction. Its k-mesh is 2×2 shifted for structures and 3×3 shifted for energies, which are extrapolated from a Gaussian smearing of 0.2 eV. Each energy had a search for lower electronic states. rev-vdW-DF2's also tested for a magnet, and the other methods have spin only where it found one. Wavenumbers are with the slab held still, so by the reduced mass the stretch of a bond to one of its atoms is too low, by up to about half where that atom is much the lighter. Reactants and products are each at their lowest found, and apart, from runs that aren't among those timed here. Atoms count as bonded within 1.22 times the sum of their covalent radii plus 0.1 Å, and hollows of different stacking aren't told apart.", "search": "The learned potential PET-MAD began 18 scans and 40 guesses with the bonds half made, and refined the lowest, which it also tried at 24 other places. Another learned potential climbed from 32 copies of the lowest tops. DFT tried 3 of the lowest paths, and a lower one may exist. Moves between sites and conformers are taken to be faster than the step. One calculator jumped between all these structures, which is the likely cause of any warning on its trajectory's energy.", "known_errors": ["Against 15 barriers of small molecules on Ru, Rh, Ir and NiAl, derived from measurements (three are those of functionals that match molecular beams, one of them RPBE), the mean absolute error was 0.41 eV (46% of the mean size) in rev-vdW-DF2, 0.50 (55%) in r²SCAN+rVV10, 0.35 (39%) in optB88-vdW and 0.16 (18%) in RPBE. On average rev-vdW-DF2 put the 7 from the gas 0.56 eV (77%) too low, the 5 splittings on the surface 0.29 eV (31%) too low and the 3 recombinations 0.28 eV (22%) too high. In rev-vdW-DF2, 29 differences between them of over 0.2 eV (0.87 on average) were 58% off, and 86% had the right sign. So rev-vdW-DF2 missed our pass mark (0.2 eV and 25%, with differences under 50% off and 85% right in sign). RPBE met it. Trends between faces are barely tested. No measured case had a halogen, a precursor or a large ligand, or was on Mo or a silicide.", "A random 162 steps were searched again on PET-MAD alone, about three times as hard and from another seed. In rev-vdW-DF2 its top was over 0.1 eV lower (about 14% of a typical barrier) in 24, and that much higher in 11. Only 10 of the lower ones were converged saddles that lead to the products, and those were at most 0.5 eV lower.", "As a test of the program alone, VASP made r²SCAN+rVV10 single points on the same structures for 1099 steps of smaller fragments without spin. Its barriers differed from our DFT code's by a mean 0.004 eV (0.6% of their mean size), and by at most 0.03."], "outcome": "The top is a saddle that was converged on DFT's forces, with a negative curvature along its mode. DFT relaxations from its two sides gave the structures before and after it. Those could stop at 0.05 eV/Å, so either may be a shelf and no true minimum.", "top_above_the_reactants_eV": {"rev-vdW-DF2": 0.58, "r²SCAN+rVV10": 0.61, "optB88-vdW": 0.63, "RPBE": 0.52, "range": "0.11 eV, 19% of their mean size (0.05 eV without RPBE)"}, "reaction_energy_eV": {"rev-vdW-DF2": -0.02, "r²SCAN+rVV10": -0.04, "optB88-vdW": 0.02, "RPBE": -0.07, "range": "0.09 eV, of values near zero (0.06 eV without RPBE)", "signs": "too near zero to tell"}, "rates": {"about": "By transition-state theory, at kT/h over the highest in free energy of the top and the two sides, with no tunnelling, diffusion or count of equivalent paths. Where two fragments meet, a constant is per site, and is to be multiplied by both coverages. The adsorbate's atoms vibrate harmonically on a rigid slab, with imaginary modes and those under 50 cm⁻¹ raised to that, which understates the entropy of what is loosely bound.", "°C": [200, 300, 400], "forward": {"rev-vdW-DF2_zero_point_change_to_the_top_eV": -0.15, "rev-vdW-DF2_prefactor_over_the_top_at_300_°C_per_s": "1.3e+13", "log10_rate_constant_per_s": {"rev-vdW-DF2": [8.5, 9.4, 10.0], "r²SCAN+rVV10": [8.2, 9.1, 9.8], "optB88-vdW": [8.0, 9.0, 9.6], "RPBE": [9.1, 9.9, 10.4], "range": [1.1, 0.9, 0.8], "range_without_RPBE": [0.5, 0.4, 0.4]}}, "backward": {"rev-vdW-DF2_zero_point_change_to_the_top_eV": -0.01, "rev-vdW-DF2_prefactor_over_the_top_at_300_°C_per_s": "8.7e+12", "log10_rate_constant_per_s": {"rev-vdW-DF2": [6.6, 7.8, 8.6], "r²SCAN+rVV10": [6.1, 7.3, 8.2], "optB88-vdW": [6.5, 7.7, 8.5], "RPBE": [6.6, 7.8, 8.6], "range": [0.5, 0.5, 0.4], "range_without_RPBE": [0.5, 0.5, 0.4]}}}, "in_rev-vdW-DF2": {"apart": {"cyclo[CCHCHCH(O)CHCH]*": "O to 2 Ir; C to 1 Ir (×4); C to 2 Ir", "H*": "H to 2 Ir", "cyclo[CCCHCH(O)CHCH]*": "O to 1 Ir; C to 1 Ir (×3); C to 2 Ir (×2)"}, "along_the_path": {"before": {"eV_against_the_top_on_the_structures_mesh": -0.54, "parting_C6–H7_Å": 1.1, "bonded": "O to 2 Ir; C to 1 Ir (×4); C to 2 Ir"}, "top": {"eV_against_the_top_on_the_structures_mesh": 0.0, "parting_C6–H7_Å": 1.55, "bonded": "O to 1 Ir; C to 1 Ir (×3); C to 2 Ir (×2); H to 1 Ir"}, "after": {"eV_against_the_top_on_the_structures_mesh": -0.59, "parting_C6–H7_Å": 2.92, "bonded": "O to 1 Ir; C to 1 Ir (×3); C to 2 Ir (×2); H to 2 Ir"}}, "at_the_top": {"bonds_to_the_slab_Å": {"O1–Ir(s)": [2.01], "C4–Ir(s)": [2.1], "C6–Ir(s)": [2.15, 2.16], "H7–Ir(s)": [1.67], "C8–Ir(s)": [2.03, 2.19], "C9–Ir(s)": [2.13], "C11–Ir(s)": [2.21]}, "own_bonds_Å": {"O1–C2": 1.43, "C2–C4": 1.53, "C4–C6": 1.45, "C6–C8": 1.46, "C8–C9": 1.45, "C2–C11": 1.53, "C9–C11": 1.45}, "bader_charge_e": -0.75, "bader_charges_e": {"O1": -0.91, "C2": 0.54, "C4": -0.09, "C6": -0.2, "C8": -0.2, "C9": -0.08, "C11": -0.09}, "work_function_eV": {"clean": 5.81, "with_it": 5.0}, "d_band_centre_of_the_bonded_atoms_when_clean_eV": -2.02, "largest_move_of_a_slab_atom_Å": 0.26, "wavenumbers_cm-1": "843i 133 223 234 340 364 422 442 456 516 521 529 557 620 691 777 834 846 886 911 926 963 995 1089 1117 1198 1243 1258 1291 1314 1323 1887 2842 3032 3049 3082", "structure_Å": "O1 0.00 0.00 2.05; C2 0.48 -1.25 2.55; H3 0.39 -1.15 3.65; C4 -0.38 -2.43 2.08; H5 -1.37 -2.53 2.55; C6 0.28 -3.60 1.52; H7 -0.50 -4.91 1.82; C8 1.73 -3.76 1.52; C9 2.54 -2.79 2.23; H10 3.54 -3.02 2.59; C11 1.96 -1.47 2.26; H12 2.60 -0.66 2.65; Ir(s) -0.39 0.41 0.13; Ir(s) -0.46 -2.27 0.00; Ir(s) -0.46 -5.09 0.17; Ir(s) 2.39 -2.15 0.20; Ir(s) 2.34 -5.08 0.10"}}, "run_times": ["a search for a fragment's poses with the learned potential PET-MAD (92 atoms): 576 s on 16 vCPUs (Intel Xeon).", "a search for a step's saddles with the learned potential PET-MAD (92 atoms): 1,226 s on 16 vCPUs (AMD EPYC).", "rev-vdW-DF2 search for a saddle and its ends in our DFT code, with the learned potential PET-MAD choosing the steps, 2 runs (92 atoms): 818 to 2,888 s each on 16 vCPUs (AMD EPYC, Intel Xeon).", "rev-vdW-DF2 relaxation of a slab in our DFT code (80 atoms): 58 s on 16 vCPUs (Intel Xeon).", "rev-vdW-DF2 single point on a slab in our DFT code, with a search for lower electronic states, 3 runs (80 to 92 atoms): 29 to 641 s each on 16 vCPUs (AMD EPYC).", "r²SCAN+rVV10 single point on a slab in our DFT code, with a search for lower electronic states, 2 runs (80 to 92 atoms): 193 to 234 s each on 16 vCPUs (AMD EPYC).", "optB88-vdW single point on a slab in our DFT code, with a search for lower electronic states, 2 runs (80 to 92 atoms): 49 to 153 s each on 16 vCPUs (AMD EPYC, Intel Xeon).", "RPBE single point on a slab in our DFT code, with a search for lower electronic states, 2 runs (80 to 92 atoms): 56 to 66 s each on 16 vCPUs (AMD EPYC).", "searches for saddles and their ends with a learned potential, and not DFT (92 atoms): 16 s on one shared H100.", "rev-vdW-DF2 force constants of an adsorbate by finite differences in our DFT code, 2 runs (92 atoms): 832 to 1,198 s each on 16 vCPUs (AMD EPYC, Intel Xeon)."]}